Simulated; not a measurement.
{"formula": "Pd8In2Bi", "space_group": "C2/m", "property": "electric field gradients and quadrupole couplings", "method": {"name": "r²SCAN", "program": "our DFT code", "known_error": "In our tests on 74 crystals, 83 quadrupole couplings of various elements lay typically 10% from the measured ones, and within 25% four times in five, though small ones can be far off."}, "notes": ["The gradients are for atoms at rest. Vzz is the tensor's principal value of largest size. A coupling is the size of eQVzz/h, for the isotope's tabulated quadrupole moment Q (Stone, IAEA, INDC(NDS)-0833, 2021, and for Bi arXiv:2503.19488). A site's number counts its element's sites in the structure's order. The gradients are calculated with harder PAW data than usual, which can change the gradients at elements other than Bi by about a tenth.", "Spin–orbit coupling is left out, which can move the gradients at and beside In and Bi. In our tests it moved some heavy elements' by next to nothing, and Bi's in Bi₂Se₃ by over half."], "caution": "Some of these results are doubtful; see the notes after them.", "structure": {"cell": {"a": 14.455, "b": 4.153, "c": 6.348, "beta": 105.62}, "sites": [["Pd", "4i", 0.0939, 0, 0.4635], ["Pd", "4i", 0.1777, 0, 0.9193], ["Pd", "4i", 0.3479, 0, 0.7882], ["Pd", "4i", 0.4621, 0, 0.2723], ["In", "4i", 0.2842, 0, 0.3415], ["Bi", "2a", 0, 0, 0]], "relaxed_in": "r²SCAN", "starting_structure": "a calculated one from the Alexandria database"}, "values": {"sites": {"Pd1": {"Vzz_1e21_V_per_m2": 3.45, "asymmetry": 0.62, "isotope": "105Pd", "quadrupole_coupling_size_MHz": 55.1, "highest_NQR_line_MHz": 15.5}, "Pd2": {"Vzz_1e21_V_per_m2": 2.48, "asymmetry": 0.6, "isotope": "105Pd", "quadrupole_coupling_size_MHz": 39.5, "highest_NQR_line_MHz": 11.2}, "Pd3": {"Vzz_1e21_V_per_m2": -6.28, "asymmetry": 0.79, "isotope": "105Pd", "quadrupole_coupling_size_MHz": 100, "highest_NQR_line_MHz": 27.4}, "Pd4": {"Vzz_1e21_V_per_m2": -4.36, "asymmetry": 0.85, "isotope": "105Pd", "quadrupole_coupling_size_MHz": 69.5, "highest_NQR_line_MHz": 18.9}, "In": {"Vzz_1e21_V_per_m2": -5.69, "asymmetry": 0.89, "isotope": "115In", "quadrupole_coupling_size_MHz": 106, "highest_NQR_line_MHz": 16.5}, "Bi": {"Vzz_1e21_V_per_m2": -21.9, "asymmetry": 0.24, "Vzz_axis": "at 23° to its shortest bond (to Pd)", "isotope": "209Bi", "quadrupole_coupling_size_MHz": 224, "highest_NQR_line_MHz": 37.1}}}, "ground_state": {"method": "r²SCAN", "program": "our DFT code", "energy_above_hull_meV_per_atom": 52, "magnetic_order": "none"}, "notes_on_the_results": {"notes": ["By Löwdin's projections, Bi's p orbital along the axis of Vzz holds 1.07 electrons, and the two across it 1.01 each on average. These counts move charge from anions to cations, so they compare only between sites with like neighbours, and to about 0.03 electron. In our tests an imbalance of under 0.2 electron followed the gradient poorly.", "The gradient at Pd1, Pd2, Pd3 and Pd4 is what is left of large parts that cancel. In our repeats of gradients over 0.3 × 10²¹ V/m² that passed our other checks, our DFT code's and VASP's sizes differed by over a quarter at 3 of 36 sites of Pd and 12 of 55 of Pt.", "At Pd1, Pd2, Pd3, Pd4 and In, a coarser mesh of k-points may change the gradient by up to a quarter, or by 0.04 × 10²¹ V/m² where it is small.", "Where the asymmetry is near 1, Vzz's sign and axis say little."]}, "run_times": {"this_property": ["Our DFT code, r²SCAN single point with electric field gradients, 2 runs (11 atoms, 800 eV cutoff): 87 s (540 k-points) and 1.8 min (1,125 k-points) on 16 vCPUs (Intel Xeon).", "Our DFT code, r²SCAN single point (11 atoms, 540 k-points): 27 s on 16 vCPUs (AMD EPYC).", "Together these used 59 vCPU-minutes."]}}